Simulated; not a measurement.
{"formula": "Na2CrPuS4", "space_group": "P2/m", "property": "relaxed structure and formation energy", "method": {"name": "r²SCAN", "program": "dft", "known_error": "On compounds of Pa to Cm in our tests, with or without rVV10, it missed over 50 measured formation enthalpies by 0.07 to 0.08 eV per atom and 147 volumes by 2.2% on average."}, "notes": ["A learned potential took the relaxation's first steps, and DFT finished it. No distortion of lower symmetry was looked for, except any that an order of spins or orbitals brings, so the crystal may be unstable against one.", "The values with spin–orbit coupling rest on a further run, with no atom moved and the spins started along c. All the others leave it out. With Pa to Cm we haven't tested the coupling's effect on the formation energy against measurement, and it can differ much between functionals and between programs.", "The hull is built from a list of measured and predicted phases of these elements, in the same method. Most of those were relaxed by a learned potential and then loosely by DFT, which in a few left the potential's cell as it was.", "In our tests the cohesive energies of 22 transition metals missed by 0.4 eV per atom on average, and a compound carries its elements' errors in proportion.", "In our tests the cohesive energies of Th to Cm missed by up to 1 eV per atom.", "The density takes Pu's mass number as 244.", "A label such as Na1 counts that element's sites, in the structure's order.", "Our list of phases has no other structure of this formula, so none was compared.", "A partly filled 5f shell has several states in r²SCAN, and a calculation can end in one that is up to 0.1 eV per atom above the lowest, with another gap and another ranking of the magnetic orders.", "The moments on plutonium are the spins alone, without the orbital moment, which opposes the spin and is usually as large or larger. The real moments on plutonium, and their order, may be quite different, or they may vanish. With five 5f electrons plutonium's real moment is about 1 μB at most, and with six it is zero, so a larger spin here doesn't mean a larger real moment.", "Plutonium has no stable isotope, so this crystal is radioactive.", "Its two gaps alone don't show whether spin–orbit coupling has inverted the bands.", "r²SCAN can give a metal moments that are too large, or that the real one lacks, and can choose the wrong order."], "caution": "Some of these results are doubtful; see the notes after them.", "values": {"formation_energy_eV_per_atom": -1.524, "energy_above_hull_meV_per_atom": 79, "cohesive_energy_eV_per_atom": 4.11, "band_gap_eV": 0.0, "states_at_fermi_level_per_eV_per_atom": 0.05, "unenhanced_sommerfeld_coefficient_mJ_per_K2_per_mol_of_atoms": 0.12, "density_g_per_cm3": 4.69, "volume_Å3_per_atom": 20.8, "magnetic_order": "antiferromagnetic", "kind_of_order_is_decided_in_this_method": true, "net_moment_μB_per_formula_unit": 0.0, "formation_energy_with_spin_orbit_eV_per_atom": -1.518, "band_gap_with_spin_orbit_eV": 0.05, "dimensions_of_bonding": 3, "is_polar": false, "nearest_neighbours_Å": {"Cr–S": 2.54, "Pu–S": 2.72, "Na–S": 2.79}, "neighbours": {"Na1": "6 S (4 at 2.79 and 2 at 2.80 Å) [NaS₆ octahedron, angles 78 to 102°]", "Na2": "6 S (2 at 2.94 and 4 at 2.99 Å) [NaS₆ octahedron, angles 79 to 101°]", "Cr": "6 S at 2.54 Å [CrS₆ octahedron, angles 83 to 97°]", "Pu": "6 S (2 at 2.72 and 4 at 2.74 Å) [PuS₆ octahedron, angles 84 to 96°]", "S1": "2 Cr at 2.54 Å, 1 Pu at 2.72 Å and 3 Na (1 at 2.80 and 2 at 2.99 Å)", "S2": "1 Cr at 2.54 Å, 2 Pu at 2.74 Å and 3 Na (2 at 2.79 and 1 at 2.94 Å)"}, "shortest_distances_of_other_pairs_Å": {"Na–Na": 3.78, "Cr–Pu": 3.78, "Cr–Cr": 3.82, "Pu–Pu": 3.82, "Na–Cr": 3.98, "Na–Pu": 3.98}, "lowest_mixture_of_other_formulas": [{"formula": "NaCrS2", "space_group": "R-3m", "share_of_atoms": 0.5, "formation_energy_eV_per_atom": -1.269, "structure_is_from": "the Materials Project"}, {"formula": "NaPuS2", "space_group": "R-3m", "share_of_atoms": 0.5, "formation_energy_eV_per_atom": -1.938, "structure_is_by_analogy": true}], "energy_above_that_mixture_meV_per_atom": 79}, "structure": {"cell": {"a": 6.523, "b": 3.822, "c": 7.017, "beta": 108.04}, "sites": [["Na", "1a", 0, 0, 0], ["Na", "1e", 0.5, 0.5, 0], ["Cr", "1f", 0, 0.5, 0.5], ["Pu", "1g", 0.5, 0, 0.5], ["S", "2m", 0.2121, 0, 0.7094], ["S", "2n", 0.2335, 0.5, 0.2705]], "relaxed_in": "r²SCAN", "before_relaxation": {"source": "a calculated one from the Alexandria database", "space_group": "P2/m", "cell": {"a": 6.498, "b": 3.855, "c": 7.006, "beta": 108.46}, "sites": [["Na", "1a", 0, 0, 0], ["Na", "1e", 0.5, 0.5, 0], ["Cr", "1f", 0, 0.5, 0.5], ["Pu", "1g", 0.5, 0, 0.5], ["S", "2m", 0.2143, 0, 0.7071], ["S", "2n", 0.2389, 0.5, 0.2775]]}}, "notes_on_the_results": {"notes": ["The states at the Fermi level are averaged over about 0.1 eV. Its bands overlap so little that this average may be what gives it most of them, so they and the Sommerfeld coefficient are only rough.", "Through its 6 S, Na1 shares edges with 6 Na, 4 Cr and 2 Pu, and corners with 6 Pu. Through its 6 S, Na2 shares edges with 6 Na, 2 Cr and 4 Pu, and corners with 6 Cr. Through its 6 S, Cr shares edges with 6 Na, 2 Cr and 4 Pu, and corners with 6 Na. Through its 6 S, Pu shares edges with 6 Na, 4 Cr and 2 Pu, and corners with 6 Na.", "The formation energy is relative to bcc Na, antiferromagnetic bcc Cr, distorted δ-Pu (not its usual form, antiferromagnetic in r²SCAN, unlike the real metal) and orthorhombic S₈.", "Relaxing the crystal in its magnetic order failed or led to another order, so its structure is not its own minimum.", "Any gap is under 0.05 eV, as the valence and conduction bands touch or nearly do. They are at most 0.04 eV apart. r²SCAN puts the filled 5f levels of plutonium too high and the empty ones too low, which can close a gap.", "Its bands, in r²SCAN, touch or overlap only slightly, and that functional can close a real gap."]}, "run_times": {"relaxation_and_ground_state": ["The learned potential PET-OMat, first guess at the structure, which DFT may not use (8 atoms): 10 s on 4 vCPUs (AMD EPYC).", "r²SCAN single point, 5 runs (8 atoms, spin-polarised): from 57 s (54 k-points) to 1.8 min (200 k-points, light settings) on 4 vCPUs (Intel Xeon), summing to 6.5 min.", "r²SCAN single point, 16 runs (spin-polarised): from 14 s (8 atoms, 224 k-points, light settings) to 3.0 min (16 atoms, 288 k-points) on 16 vCPUs (Intel Xeon), summing to 17 min.", "r²SCAN relaxation, 4 runs (spin-polarised): from 71 s (16 atoms, 120 k-points, 2 steps) to 4.6 min (8 atoms, 240 k-points, 9 steps) on 16 vCPUs (Intel Xeon), summing to 12 min.", "r²SCAN single point with band energies, 5 runs (16 atoms, 288 k-points, spin-polarised): from 84 s (bands at 21 k-points) to 2.2 min (bands at 219 k-points) on 16 vCPUs (Intel Xeon), summing to 9.4 min.", "r²SCAN single point with density of states (16 atoms, 70 k-points, 560-point k-mesh for the density of states, spin-polarised): 42 s on 16 vCPUs (Intel Xeon).", "r²SCAN+SOC single point with density of states (16 atoms, 70 k-points, 560-point k-mesh for the density of states): 8.9 min on 16 vCPUs (Intel Xeon).", "r²SCAN+SOC single point with band energies, 2 runs (16 atoms, 70 k-points): 4.6 min (bands at 12 k-points) and 21 min (with a search for the band edges over many further k-points) on 16 vCPUs (Intel Xeon).", "Together these used 20 vCPU-hours."]}}